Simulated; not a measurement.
{"formula": "BaGeO2(OH)2", "space_group": "Cc", "property": "relaxed structure and formation energy", "method": {"name": "r²SCAN", "program": "dft", "known_error": "On oxides and halides in our tests, it missed measured formation enthalpies by 0.07 eV per atom and volumes by 1% on average. Its competing phases and elements may have used any of our builds. Put on one zero, their energies agreed within 0.13 meV per atom in nine of ten, but about one magnetic run in fifty ended in another state."}, "notes": ["A learned potential took the relaxation's first steps, and DFT finished it. No distortion of lower symmetry was looked for, except any that an order of spins or orbitals brings, so the crystal may be unstable against one.", "The hull is built from a list of measured and predicted phases of these elements, in the same method. Most of those were relaxed by a learned potential and then loosely by DFT, which in a few left the potential's cell as it was.", "The formation energy leaves out zero-point energy, which matters with so much hydrogen.", "A label such as O1 counts that element's sites, in the structure's order.", "The formation energy is relative to bcc Ba, diamond Ge, O₂ molecules and H₂ molecules.", "Our list of phases has no other structure of this formula, so none was compared.", "The gap in r²SCAN is typically 20 to 30% too narrow, by our tests."], "values": {"formation_energy_eV_per_atom": -1.97, "energy_above_hull_meV_per_atom": 0, "cohesive_energy_eV_per_atom": 4.71, "band_gap_eV": 4.72, "gap_is_direct": false, "least_direct_gap_eV": 4.75, "density_g_per_cm3": 4.39, "volume_Å3_per_atom": 13.05, "magnetic_order": "none", "dimensions_of_bonding": 3, "is_polar": true, "nearest_neighbours_Å": {"O–H": 1.02, "Ge–O": 1.73, "Ba–O": 2.65}, "neighbours": {"Ba": "8 O at 2.65 to 2.96 Å", "Ge": "4 O (2 at 1.73 and 2 at 1.80 Å) [GeO₄ tetrahedron, angles 105 to 116°]", "O1 and O4": "1 H at 1.56 to 1.59 Å (bonded to another atom), 1 Ge at 1.73 Å and 2 Ba at 2.65 to 2.80 Å", "O2 and O3": "1 H at 1.02 Å, 1 Ge at 1.80 Å and 2 Ba at 2.83 to 2.96 Å", "H1 and H2": "1 O at 1.02 Å, facing 1 O at 1.56 to 1.59 Å (O–H···O 178 to 179°)"}, "shortest_distances_of_other_pairs_Å": {"Ba–Ge": 3.53}, "lowest_mixture_of_other_formulas": [{"formula": "BaGeO3", "space_group": "C2/c", "share_of_atoms": 0.625, "formation_energy_eV_per_atom": -2.502, "structure_is_from": "OQMD"}, {"formula": "H2O", "space_group": "Cmc2_1", "share_of_atoms": 0.375, "formation_energy_eV_per_atom": -1.045, "structure_is_from": "the Materials Project"}], "energy_above_that_mixture_meV_per_atom": -15}, "structure": {"cell": {"a": 7.067, "b": 10.853, "c": 6.463, "beta": 122.58}, "sites": [["Ba", "4a", 0, 0.1346, 0], ["Ge", "4a", 0.0024, 0.3675, 0.5031], ["O", "4a", 0.0361, 0.3323, 0.2638], ["O", "4a", 0.273, 0.4151, 0.758], ["O", "4a", 0.3229, 0.0001, 0.4256], ["O", "4a", 0.3892, 0.2478, 0.0896], ["H", "4a", 0.3213, 0.3504, 0.8921], ["H", "4a", 0.4058, 0.0647, 0.559]], "relaxed_in": "r²SCAN", "before_relaxation": {"source": "a guess, made by putting other elements into another crystal's structure, and relaxing or resizing it with learned potentials", "space_group": "Cc", "cell": {"a": 7.064, "b": 10.856, "c": 6.465, "beta": 122.64}, "sites": [["Ba", "4a", 0, 0.1343, 0], ["Ge", "4a", 0.0033, 0.3678, 0.504], ["O", "4a", 0.04, 0.3324, 0.2674], ["O", "4a", 0.2739, 0.4143, 0.7604], ["O", "4a", 0.3248, 0.0008, 0.4257], ["O", "4a", 0.3864, 0.2461, 0.0886], ["H", "4a", 0.32, 0.3491, 0.8934], ["H", "4a", 0.4084, 0.065, 0.5593]]}}, "notes_on_the_results": {"notes": ["Through its 8 O, Ba shares edges with 4 Ba and 2 Ge, and corners with 4 Ge. Through its 4 O, Ge shares edges with 2 Ba, and corners with 4 Ba.", "The relaxed crystal is itself among the listed phases, one built by analogy with a form of SrGeO₄H₂.", "No moments survive from a start with parallel spins.", "The band gap is indirect, from the zone-boundary point k = (0.5, 0.5, −0.5) to Γ. The least direct gap lies at Γ. Here k is in the reciprocal axes of the conventional cell."]}, "run_times": {"relaxation_and_ground_state": ["The learned potential PET-MAD, first guess at the structure, which DFT may not use (16 atoms): 12 s on 4 vCPUs (AMD EPYC).", "r²SCAN single point (16 atoms, 45 k-points, spin-polarised): 25 s on 4 vCPUs (Intel Xeon).", "r²SCAN single point (16 atoms, 192 k-points): 9 s on 16 vCPUs (AMD EPYC).", "r²SCAN relaxation (16 atoms, 45 k-points, 6 steps): 14 s on 16 vCPUs (Intel Xeon).", "r²SCAN single point with band energies (16 atoms, 45 k-points, bands at 85 k-points): 7 s on 16 vCPUs (AMD EPYC).", "r²SCAN single point with band energies (16 atoms, 45 k-points, bands at 23 k-points): 14 s on 4 vCPUs (AMD EPYC).", "Together these used 11 vCPU-minutes."]}}